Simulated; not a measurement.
{"formula": "ScCuAg", "space_group": "P4/mmm", "property": "plasma frequency and Fermi velocity", "method": {"name": "r²SCAN", "program": "The DFT code and BoltzTraP2 26.3.1", "known_error": "In our tests on 28 metals, its plasma frequencies missed the measured ones by 13% in the median and were mostly too high, most of all in the magnets Fe and FeSn, at 1.7 and 2.6 times the measured."}, "notes": ["BoltzTraP2 interpolated the bands from 192 irreducible k-points. The sums over the Fermi surface are at 300 K, without spin–orbit coupling. The plasma frequency is Drude's, unscreened. All electrons are taken to have one mean free path λ, which isn't calculated. Correlations that make electrons heavier are left out."], "structure": {"cell": {"a": 3.406, "c": 8.655}, "sites": [["Sc", "1a", 0, 0, 0], ["Sc", "1d", 0.5, 0.5, 0.5], ["Cu", "2g", 0, 0, 0.3412], ["Ag", "2h", 0.5, 0.5, 0.1784]], "relaxed_in": "r²SCAN", "starting_structure": "a calculated one from the Open Quantum Materials Database"}, "values": {"plasma_frequency_eV": 4.27, "rms_fermi_velocity_1e5_m_per_s": 5.72, "resistivity_times_mean_free_path_1e-16_ohm_m2": 16.5, "lowest_plasma_frequency_eV": 3.43, "highest_plasma_frequency_eV": 4.64, "resistivity_times_mean_free_path_along_best_axis_1e-16_ohm_m2": 14.5, "resistivity_times_mean_free_path_along_worst_axis_1e-16_ohm_m2": 22.5}, "ground_state": {"method": "r²SCAN", "program": "dft", "energy_above_hull_meV_per_atom": 29, "magnetic_order": "none"}, "notes_on_the_results": {"notes": ["The plasma frequency is 4.64 eV in the ab plane and 3.43 along c, with a root mean square of 4.27. On their own k-mesh, these sums have 0.36 states per eV and atom at the Fermi level.", "The resistivity times λ is 14.5 × 10⁻¹⁶ Ω m² in the ab plane and 22.5 along c, with a harmonic mean of 16.5."]}, "run_times": {"this_property": ["r²SCAN single point with band energies, 3 runs (6 atoms, 432 k-points): from 17 s (bands at 84 k-points) to 28 s (bands at 320 k-points) on 4 vCPUs (Intel Xeon), summing to 66 s.", "BoltzTraP2, band interpolation and Boltzmann transport, 2 runs (6 atoms): 4 s (3 bands, 192 irreducible k-points) and 5 s (4 bands, 84 irreducible k-points) on 4 vCPUs (AMD EPYC).", "Together these used 5.0 vCPU-minutes."]}}